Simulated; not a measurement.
{"formula": "C3H3KN10O2", "space_group": "P-1", "property": "band gap", "method": {"name": "HSE06, without phonons or spin–orbit coupling, but for the values that name the coupling", "program": "dft", "known_error": "In our tests on crystals other than halides to which it gave 4 to 6 eV, HSE06 missed 14 measured band gaps by 0.4 eV on average, nearly always too narrow, and 28 edges of absorption by as much, either way."}, "notes": ["Coordinates of k are in the reciprocal axes of the conventional cell."], "values": {"band_gap_eV": 4.11, "gap_type": "indirect", "valence_top_at": "zone-boundary point k = (−0.5, 0.5, 0.5)", "conduction_bottom_at": "zone-boundary point k = (0, 0, 0.5)", "least_direct_gap_eV": 4.24, "least_direct_gap_at": "zone-boundary point k = (−0.5, 0.5, 0.5)", "band_gap_with_spin_orbit_eV": 4.11}, "structure": {"cell": {"a": 5.351, "b": 7.669, "c": 11.424, "alpha": 97.29, "beta": 103.4, "gamma": 109.77}, "sites": [["K", "2i", 0.1589, 0.3338, 0.4215], ["C", "2i", 0.2794, 0.2765, 0.9195], ["C", "2i", 0.3975, 0.8226, 0.2996], ["C", "2i", 0.4766, 0.1971, 0.7963], ["O", "2i", 0.3118, 0.5739, 0.6534], ["O", "2i", 0.2635, 0.075, 0.2446], ["N", "2i", 0.0225, 0.3194, 0.1526], ["N", "2i", 0.0857, 0.3345, 0.0658], ["N", "2i", 0.136, 0.3714, 0.9696], ["N", "2i", 0.1771, 0.9369, 0.4067], ["N", "2i", 0.2307, 0.8001, 0.4516], ["N", "2i", 0.2809, 0.953, 0.3113], ["N", "2i", 0.3654, 0.7259, 0.388], ["N", "2i", 0.3569, 0.146, 0.9653], ["N", "2i", 0.348, 0.3148, 0.8164], ["N", "2i", 0.4817, 0.0962, 0.8841], ["H", "2i", 0.3175, 0.4928, 0.7127], ["H", "2i", 0.45, 0.7004, 0.6973], ["H", "2i", 0.4319, 0.0034, 0.1052]], "relaxed_in": "r²SCAN+rVV10", "starting_structure": "a calculated one from the Materials Cloud three-dimensional crystals database, as copied in the data set Massive Atomic Diversity"}, "ground_state": {"method": "r²SCAN+rVV10", "program": "dft", "energy_above_hull_meV_per_atom": 392, "band_gap_eV": 3.15, "magnetic_order": "none"}, "notes_on_the_results": {"notes": ["Spin–orbit coupling doesn't change the gap in r²SCAN on this structure, and so is taken not to change HSE06's."]}, "run_times": {"this_property": ["HSE06 single point with band energies (38 atoms, 16 k-points, bands at 5 k-points): 31 s on 16 vCPUs (AMD EPYC).", "r²SCAN single point, 2 runs (38 atoms): 7 s (24 k-points) and 16 s (105 k-points) on 16 vCPUs (AMD EPYC).", "r²SCAN single point with band energies, 2 runs (38 atoms, 24 k-points): 14 s (bands at 59 k-points) and 20 s (bands at 108 k-points) on 16 vCPUs (AMD EPYC).", "r²SCAN+SOC single point with band energies (38 atoms, 24 k-points, with a search for the band edges over many further k-points): 19 s on 16 vCPUs (AMD EPYC).", "Together these used 29 vCPU-minutes.", "Of these, the runs added for a study of the band edges with spin–orbit coupling (methods run: r²SCAN, r²SCAN+SOC) used 20 vCPU-minutes.", "A calculation may also rest on runs that weren't added for it."]}}